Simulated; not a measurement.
{"formula": "PtAu", "space_group": "Cmmm", "property": "optical response and colour of a metal", "method": {"name": "r²SCAN", "program": "dft", "known_error": "In our tests on 21 metals, its reflectance near 633 nm missed the measured one by 4 percentage points in the median, but by 19 to 28 in copper, TiN and AuAl₂, and in an earlier test by 38 in VN."}, "notes": ["The spectrum is that of independent particles, without local fields or spin–orbit coupling. The free electrons' damping isn't calculated, but taken as 0.1 eV. The transitions between bands are smeared by 0.1 eV, and their lifetimes, which would smooth peaks and dips, are left out.", "A reflectance is a flat surface's at normal incidence, and the colour is that of its mirror reflection in daylight. They and ε are means over polarisations. The film is free-standing and has that mean ε, and the sunlight is AM1.5G. The sphere is far smaller than the wavelength, and a value for a range is a mean over photon energy.", "r²SCAN puts the filled d bands of Au too high, so any transitions from them begin too low, in a true metal by some tenths of an eV.", "The lowest plasmon is taken as the first energy at which ε₁ rises through zero with an ε₂ under 2, or under 5 if that zero is sharp."], "caution": "The crystal's structure or ground state is in some doubt; see the notes after the results.", "values": {"unscreened_plasma_energy_of_free_electrons_eV": 7.62, "least_unscreened_plasma_energy_over_polarisations_eV": 7.27, "polarisation_of_plasmon_and_onset": "none, as they are those of the mean ε", "lowest_plasmon_eV": null, "interband_onset_eV": null, "reflectance_percent": {"450 nm": 59, "550 nm": 67, "633 nm": 71, "650 nm": 71}, "permittivity_at_633_nm": {"ε1": -14, "ε2": 17}, "interband_ε2": {"0.5 eV": 55, "0.75 eV": 40, "1 eV": 26, "1.25 eV": 24, "1.5 eV": 21, "2 eV": 16, "3 eV": 9.0, "5 eV": 5.9}, "plasmonic_quality_−ε1/ε2_at_633_nm": 0.85, "colour_CIELAB": {"L*": 85, "a*": 0, "b*": 7, "C*": 7}, "sunlight_absorbed_by_an_opaque_piece_percent": 27, "daylight_through_a_10_nm_film_percent": 27, "width_of_hyperbolic_range_eV": 0.0, "absorption_of_a_small_sphere_in_water_um2_per_um3": {"400 to 700 nm": 19, "700 to 1350 nm": 3.3}, "mean_interband_ε2_from_800_to_2500_nm": 32}, "structure": {"cell": {"a": 2.787, "b": 4.853, "c": 4.878}, "sites": [["Pt", "2a", 0, 0, 0], ["Au", "2c", 0.5, 0, 0.5]], "relaxed_in": "r²SCAN", "starting_structure": "a calculated one from the Alexandria database"}, "ground_state": {"method": "r²SCAN", "program": "dft", "energy_above_hull_meV_per_atom": 37, "magnetic_order": "none"}, "notes_on_the_results": {"notes": ["The free electrons' plasma energy is 7.62 eV (8.0 along a, 7.5 along b and 7.3 along c). The mean ε₁ first rises through zero at 5.35 eV, but with an ε₂ of 5.6 that is too damped to count as a plasmon. The mean ε has no plasmon up to 24 eV.", "The mean ε₂ of the transitions between bands is already over 1 at 0.3 eV, the lowest energy that is looked at, so no onset is given.", "At 633 nm, depending on the polarisation, it reflects 70% along a, 73% along b and 69% along c, a contrast of 4 points.", "The absorption of a small sphere of it in water has no strong, clear peak between 0.5 and 5 eV, but rises to 72 μm² per μm³ by 5 eV. The sphere's plasmon needs ε₁ near −3.5 and a small ε₂.", "From 5.16 eV to 6.81 eV, ε₁ is negative for one polarisation and positive for another, and that is the widest of several such stretches. But to count as hyperbolic it has to be larger in size than ε₂ in both, and no such range is 0.05 eV wide. Within that stretch it comes nearest at 6.36 eV, where ε is 0.78 + 5.5i along a, −0.20 + 5.2i along b and −0.01 + 5.4i along c.", "The remaining notes are on the crystal's structure and ground state.", "Another structure of this formula, one from the Materials Project in space group R-3m, lies 13 meV per atom below the crystal."]}, "run_times": {"this_property": ["r²SCAN single point with independent-particle optics (2 atoms, 2,048 k-points, 36 bands, k·p interpolation between the k-points): 27 s on 4 vCPUs (AMD EPYC)."]}}